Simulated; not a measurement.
{"formula": "Rb2NpI4Cl2", "space_group": "C2/m", "property": "magnetic ground state among collinear orders", "method": {"name": "r²SCAN+U (U = 1 eV on Np)", "program": "dft", "known_error": "Our tests don't give its error for the magnetic order of a compound of Np or Pu, and it can choose the wrong order, or give one to a crystal that really has none."}, "notes": ["The moments are spins alone, and a site's is that within a sphere whose radius is about 0.4 of its atom's shortest bond.", "The values with spin–orbit coupling rest on a further run, with no atom moved and the spins started along c. All the others leave it out. A small change in an actinide's spin doesn't show that the coupling matters little.", "The moments on neptunium are the spins alone, without the orbital moment, which opposes the spin and is usually as large or larger. The real moments on neptunium, and their order, may be quite different, or they may vanish."], "caution": "Some of these results are doubtful; see the notes after them.", "structure": {"cell": {"a": 13.315, "b": 8.427, "c": 6.672, "beta": 99.29}, "sites": [["Rb", "4i", 0.3391, 0, 0.709], ["Np", "2a", 0, 0, 0], ["I", "8j", 0.1034, 0.2565, 0.7917], ["Cl", "4i", 0.1514, 0, 0.2946]], "relaxed_in": "r²SCAN+U (U = 1 eV on Np)", "starting_structure": "a calculated one from the Alexandria database"}, "values": {"magnetic_order": "antiferromagnetic", "kind_of_order_is_decided_in_this_method": true, "net_moment_μB_per_formula_unit": 0.0, "site_moments_μB": {"Np": [2.94, -2.94], "I": [0.03, -0.03]}, "with_spin_orbit": {"sizes_of_spin_moments_μB": {"Np": 2.79}}, "without_it_on_the_same_k_points": {"sizes_of_spin_moments_μB": {"Np": 2.94}}, "list_of_orders": [{"order": "the ground state's order (spins opposed in all of the Np–Np pairs at 6.67 Å and half at 7.88 Å)", "energy_meV_per_magnetic_atom": -1.1}, {"order": "spins opposed in none of the Np–Np pairs at 6.67 Å and half at 7.88 Å", "energy_meV_per_magnetic_atom": -0.9}, {"order": "spins opposed in all of the Np–Np pairs at 6.67 Å and all at 7.88 Å", "energy_meV_per_magnetic_atom": -0.4}, {"order": "spins opposed in none of the Np–Np pairs at 6.67 Å and all at 7.88 Å", "energy_meV_per_magnetic_atom": -0.2}, {"order": "parallel spins", "energy_meV_per_magnetic_atom": 0}]}, "ground_state": {"method": "r²SCAN+U", "program": "dft", "energy_above_hull_meV_per_atom": 42}, "notes_on_the_results": {"notes": ["By their coarse meshes of k-points, the list's energies can be several meV off.", "Spins are opposed in all of the Np–Np pairs at 6.67 Å and in half at 7.88 Å. The spins form alternating (1 1 −1) layers, 5.1 Å apart. With its spins parallel, the net moment is 3.00 μB per formula unit, which counts the spin outside the spheres too.", "This is the lowest state found from seven collinear starts. The list's distances and energies, per Np, are from rougher runs with fewer k-points, on the structure relaxed from parallel spins. With the full k-points, and relaxed only where that promised a gain, this state lies 1.1 meV per Np below parallel spins. Relaxing this order promised next to no gain, so its structure is the one to which the parallel start relaxed. The list leaves out further states, from −0.2 up.", "The electrons with a U may settle in several states, and this is the lowest that a search found in this cell. A run that starts from free atoms' orbitals, with high parallel spins, ends instead in another insulating state. That lies 19 meV per atom above the lowest state that a search of the orbitals finds, with both on a starting guess that a learned potential had relaxed and DFT hadn't."]}}